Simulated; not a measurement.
{"property": "how strain changes a point defect's energies", "host": "zinc-blende ZnSe", "formula": "ZnSe", "defect": "Fe on a site of Zn", "symbol": "Fe_Zn", "method": "Plane-wave PAW DFT, in a supercell of 256 sites with one k-point away from Γ, Gaussian smearing of 0.01 eV and no symmetry, at 0 K and without vibrations, dispersion or spin–orbit coupling. Each charge starts from its own lowest site, structure and spin, which a search of many sites, rebonded shapes and random moves had found in r²SCAN and HSE06, without strain. HSE06 relaxed the atoms to 0.005 eV/Å without strain, and to 0.01 at each strain of the series. DD-r²SCAN and r²SCAN each moved the atoms again, without strain. Each method has its own lattice and elastic constants, and its cutoff's middle is 390 eV in HSE06, 570 eV in DD-r²SCAN and 570 eV in r²SCAN. DD-r²SCAN is a dielectric-dependent global hybrid on r²SCAN, whose 15.6% of exact exchange is the inverse of r²SCAN's optical permittivity. G₀W₀ gives only the slope of the host's gap, on r²SCAN's orbitals and lattice and among 6×6×6 k-points. Each relaxed cell was searched for lower electronic states, with an open shell's net spin held. A strained one starts from the unstrained structure and magnetic order, so another form may come lower under strain. Dipoles come from the stress less the perfect supercell's, averaged over the defect's own symmetry. Charged formation energies have Kumagai and Oba's correction, with r²SCAN's static permittivity and its slope in the strain. Their dipoles take the band edge's own slope, in place of the program's estimated offset.", "known_error": "Against measurements, and as a share of their mean size, HSE06 missed the volumes of 12 dopants in Si, Ge, GaAs and diamond by 20% on average, the pressure shifts of 16 levels in Si, Ge, GaAs and InP by 19%, and the traceless dipoles of 6 defects in Si and diamond by 26%, with every clear sign right. Most of those levels' shifts are largely the band's own. No other host was checked, and so no oxide or nitride.", "definitions": "Strain and stress are positive in tension. The conventional cell's a lies along x and its b in the plane of x and y, and tensors are listed as xx, yy, zz, yz, xz and xy. The elastic dipole is minus the formation energy's slope in the strain, with the atoms' chemical potentials fixed. The relaxation volume is that energy's slope in the pressure, where 1 Å³ is 6.24 meV/GPa. It's the crystal's change of volume at a fixed number of sites. An atom's listed neighbours are only its nearest, and may leave out bonds that are over about a tenth longer. A charged defect's values depend on where its electrons go, and have the Fermi level tied to the valence band's top unless they name the conduction band. Where a strain splits either edge, dipoles and slopes take its mean, while the series takes the highest valence state and the lowest conduction one. Under biaxial strain the crystal is a film on the named plane with a free face, and under uniaxial stress a bar along the named direction with free sides, both by linear elasticity.", "notes": ["At a biaxial strain of +2% in HSE06, the charge 0 may have changed its form, as its energy is 16 meV lower than the stresses account for.", "At some strains the program doubted the state or energy of the charge 0 (changed_orbitals)."], "host_crystal": {"space_group": "F-43m", "gap_under_pressure_meV_per_GPa": {"G₀W₀": 77.5}}, "states": [{"charge": 1, "net_spin_μB": 5}, {"charge": 0, "net_spin_μB": 4}], "levels": [{"transition": "(+1/0)"}], "agreement_of_the_methods": "Each of the defect's volumes and slopes has 3 methods. Of the 6 that aren't close to zero, they agree on every sign, and their range is a median 17% of the largest size. They agree on the order of the charges' volumes.", "run_times": ["HSE06 relaxation and search for lower states of the perfect supercell, in the DFT code (256 atoms): 89 s on one H100.", "HSE06 relaxation and search for lower states, in the DFT code, 3 runs (256 atoms): 98 to 262 s each on one H100.", "HSE06 relaxations and searches for lower states under strain of the perfect supercell, in the DFT code, 3 runs (256 atoms): 170 to 328 s each on one H100.", "HSE06 relaxations and searches for lower states under strain, in the DFT code, 2 runs (256 atoms): 791 to 2,097 s each on one H100.", "DD-r²SCAN relaxation and search for lower states of the perfect supercell, in the DFT code (256 atoms): 177 s on one H200.", "DD-r²SCAN relaxation and search for lower states, in the DFT code, 2 runs (256 atoms): 213 to 375 s each on one H100.", "r²SCAN relaxation and search for lower states of the perfect supercell, in the DFT code (256 atoms): 510 s on 32 vCPUs (Intel Xeon).", "r²SCAN relaxation and search for lower states, in the DFT code, 2 runs (256 atoms): 1,250 to 3,095 s each on 32 vCPUs (AMD EPYC 9755)."]}